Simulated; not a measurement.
{"formula": "MgCdTe2", "space_group": "R3m", "property": "relaxed structure and formation energy", "method": {"name": "r²SCAN+rVV10", "program": "dft", "known_error": "On compounds with a large volume per atom in our tests, it missed measured formation enthalpies by 0.06 eV per atom and volumes by 1.7% on average. Its competing phases and elements may have used one too. Put on one zero, their energies agreed within 0.13 meV per atom in nine of ten, but about one magnetic run in fifty ended in another state."}, "notes": ["A learned potential took the relaxation's first steps, and DFT finished it. No distortion of lower symmetry was looked for, except any that an order of spins or orbitals brings, so the crystal may be unstable against one.", "The values with spin–orbit coupling rest on a further run, with no atom moved. All the others leave it out.", "The hull is built from a list of measured and predicted phases of these elements, in the same method. Most of those were relaxed by a learned potential and then loosely by DFT, which in a few left the potential's cell as it was.", "A label such as Te1 counts that element's sites, in the structure's order.", "The formation energy is relative to hcp Mg, hcp Cd and trigonal Te.", "The relaxed crystal is itself among the listed phases, one from the Materials Project.", "The gap in r²SCAN+rVV10 is typically 20 to 30% too narrow, by our tests.", "With spin–orbit coupling a gap in r²SCAN+rVV10 is usually too narrow, so it needn't be nearer the real one than the gap without."], "values": {"formation_energy_eV_per_atom": -0.771, "energy_above_hull_meV_per_atom": 2, "cohesive_energy_eV_per_atom": 2.81, "band_gap_eV": 1.85, "gap_is_direct": true, "least_direct_gap_eV": 1.85, "density_g_per_cm3": 4.79, "volume_Å3_per_atom": 33.98, "magnetic_order": "none", "formation_energy_with_spin_orbit_eV_per_atom": -0.762, "band_gap_with_spin_orbit_eV": 1.59, "least_direct_gap_with_spin_orbit_eV": 1.59, "dimensions_of_bonding": 3, "is_polar": true, "nearest_neighbours_Å": {"Mg–Te": 2.79, "Cd–Te": 2.82}, "neighbours": {"Mg": "4 Te at 2.79 Å [MgTe₄ tetrahedron]", "Cd": "4 Te at 2.82 Å [CdTe₄ tetrahedron]", "Te1": "3 Mg at 2.79 Å and 1 Cd at 2.82 Å", "Te2": "1 Mg at 2.79 Å and 3 Cd at 2.82 Å"}, "lowest_mixture_of_other_formulas": [{"formula": "CdTe", "space_group": "F-43m", "share_of_atoms": 0.5, "formation_energy_eV_per_atom": -0.517, "structure_is_from": "the Materials Project"}, {"formula": "MgTe", "space_group": "P6_3mc", "share_of_atoms": 0.5, "formation_energy_eV_per_atom": -1.029, "structure_is_from": "the Materials Project"}], "energy_above_that_mixture_meV_per_atom": 2}, "structure": {"cell": {"a": 4.585, "c": 22.399}, "sites": [["Mg", "3a", 0, 0, 0], ["Cd", "3a", 0, 0, 0.4986], ["Te", "3a", 0, 0, 0.3725], ["Te", "3a", 0, 0, 0.8755]], "relaxed_in": "r²SCAN+rVV10", "before_relaxation": {"source": "a calculated one from the Alexandria database", "space_group": "R3m", "cell": {"a": 4.643, "c": 22.692}, "sites": [["Mg", "3a", 0, 0, 0], ["Cd", "3a", 0, 0, 0.4986], ["Te", "3a", 0, 0, 0.3724], ["Te", "3a", 0, 0, 0.8758]]}}, "notes_on_the_results": {"notes": ["Through its 4 Te, Mg shares corners with 6 Mg (Mg–Te–Mg 111°) and 6 Cd. Through its 4 Te, Cd shares corners with 6 Mg and 6 Cd (Cd–Te–Cd 109°).", "Another structure of this formula, one from the Materials Project in space group I-42d, is level with the crystal, and has nearly the same volume.", "No moments survive from a start with parallel spins.", "The band gap is direct, at Γ."]}, "run_times": {"relaxation_and_ground_state": ["The learned potential PET-MAD, first guess at the structure, which DFT may not use (4 atoms): 11 s on 4 vCPUs (Intel Xeon).", "r²SCAN+rVV10 single point, 3 runs (4 atoms): from 5 s (256 k-points) to 8 s (64 k-points, spin-polarised) on 4 vCPUs, summing to 18 s.", "r²SCAN+rVV10 relaxation (4 atoms, 64 k-points, 5 steps): 8 s on 4 vCPUs (Intel Xeon).", "r²SCAN+rVV10 single point with band energies, 2 runs (4 atoms, 64 k-points): 6 s (bands at 3 k-points) and 10 s (bands at 68 k-points) on 4 vCPUs (AMD EPYC).", "r²SCAN+rVV10+SOC single point with band energies (4 atoms, 49 k-points, bands at 7 k-points): 8 s on 4 vCPUs (AMD EPYC).", "r²SCAN+rVV10+SOC single point with band energies (4 atoms, 49 k-points, with a search for the band edges over many further k-points): 10 s on 16 vCPUs (AMD EPYC).", "Together these used 6.7 vCPU-minutes."]}}